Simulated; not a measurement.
{"formula": "NbRhIr4", "space_group": "Cmmm", "property": "band gap", "method": {"name": "HSE06, without phonons or spin–orbit coupling", "program": "dft", "known_error": "In our tests HSE06 closed several narrow gaps, of up to 0.3 eV, and an optical one of 0.75 eV. A zero can also be false where the real crystal has a lower symmetry."}, "values": {"band_gap_eV": 0.0, "band_gap_with_spin_orbit_eV": null}, "structure": {"cell": {"a": 3.87, "b": 11.649, "c": 3.881}, "sites": [["Nb", "2a", 0, 0, 0], ["Rh", "2c", 0.5, 0, 0.5], ["Ir", "4i", 0, 0.3377, 0], ["Ir", "4j", 0, 0.17, 0.5]], "relaxed_in": "r²SCAN", "starting_structure": "a calculated one from the Alexandria database"}, "ground_state": {"method": "r²SCAN", "program": "dft", "energy_above_hull_meV_per_atom": 64, "band_gap_eV": 0.0, "band_gap_with_spin_orbit_eV": 0.0, "magnetic_order": "none"}, "notes_on_the_results": {"notes": ["HSE06 with spin–orbit coupling wasn't run, since so plain a metal would have no gap with it either."]}, "run_times": {"this_property": ["HSE06 single point with band energies (6 atoms, 300 k-points, bands at 7 k-points): 21 s on 16 vCPUs (AMD EPYC)."]}}